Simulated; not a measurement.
{"material": "amorphous Sc₀.₈Y₀.₂O₁.₅ on SiGe₃", "family": "amorphous insulators on silicon, germanium and other cubic channels", "design": {"channel": "SiGe3", "host": "Sc", "guest": "Y", "share": 0.2, "nitrogen": 0}, "what": "one cell of amorphous Sc₀.₈Y₀.₂O₁.₅", "formula": "Sc32Y8O60", "method": "Quenched from the melt with the learned potential PET-MAD, which also gave the vibrations, and relaxed with its cell in r²SCAN (our DFT code). The gap with vibrations is from one snapshot, so its difference from the gap at rest is noisy. A gap is at Γ. It passes over one filled level for every 20 anions, and up to as many empty ones that are spread over fewer than ten atoms. Our DFT code is version 0.2.0, and VASP is version 6.6.1, in our patched build r10. PET-MAD gives forces in two ways, as the gradient of its energy and by a quicker direct prediction, which needn't agree with it. This cell was quenched with the gradient, and the glasses in the method's own check against measurements with the direct forces. The optical permittivity is from r²SCAN in VASP.", "check_against_measurements": {"summary": "This method failed its check, against internal photoemission from one group on 12 channels and photoemission from seven groups on silicon. Between channels, a change in the insulator's conduction edge over the channel's valence edge was 0.68 eV off (root mean square), where 0.5 was allowed and predicting no change gives 0.70. A change of insulator was 0.69 eV off for electrons, against 0.64, and 0.87 for holes, against 0.92. Without silica, both were about twice as far off as predicting no change. Against internal photoemission, the conduction edges of insulators other than silica lay 0.5 eV too low on silicon, on average, and 0.5 eV too high on germanium. Barriers for holes were 0.7 eV too high on average, and Al₂O₃'s and HfO₂'s on silicon 0.9 to 2.3 eV too high. Nine of the alloy channels weren't compared, SiGe among them. The channel's gap, which the barrier for electrons subtracts, is unchecked, as are the density, the permittivity and the bonds.", "properties": {}}, "caveats": ["By our own rule, a cell is partly crystallised if its cations' strongest Bragg peak is over half a perfect crystal's. Glassy ones have 0.15 to 0.4 of it, and some lie between.", "The hybrid's gaps of these glasses can miss those of real films by about 2 eV either way. Silica's is 9.9 eV against a measured 8.9 (Afanas'ev and Stesmans, 2000)."], "quench_ps": 13.8, "partly_crystallised": false, "density_g_cm3": 3.822, "optical_permittivity_zz": 3.953, "gap_ev": {"r2scan": 4.33, "hse06": 5.409, "dielectric_dependent_pbe0": 6.185, "dielectric_dependent_pbe0_with_vibrations": 6.062}, "cations": {"Sc": {"anions_around": 5.562, "median_bond_angstrom": 2.091}, "Y": {"anions_around": 6.625, "median_bond_angstrom": 2.299}}, "largest_force_left_ev_angstrom": 0.054, "structure_from_learned_potential": {"lattice_angstrom": [[11.181, 0.0, 0.0], [0.0, 11.181, 0.0], [0.0, 0.0, 11.181]], "sites_fractional": [["Sc", 0.9094, 0.8878, 0.178], ["Sc", 0.6087, 0.6653, 0.8129], ["Sc", 0.8326, 0.2135, 0.2099], ["Sc", 0.3576, 0.5599, 0.6887], ["Sc", 0.1218, 0.4179, 0.5455], ["O", 0.3828, 0.138, 0.4675], ["O", 0.4199, 0.4007, 0.6343], ["Sc", 0.6027, 0.4179, 0.2464], ["O", 0.076, 0.5722, 0.1461], ["O", 0.142, 0.0491, 0.7649], ["O", 0.0006, 0.4071, 0.4099], ["O", 0.1471, 0.0538, 0.4025], ["O", 0.8215, 0.406, 0.8754], ["Sc", 0.9838, 0.2005, 0.9791], ["O", 0.9539, 0.6712, 0.6452], ["O", 0.0004, 0.5625, 0.9036], ["O", 0.7957, 0.8543, 0.0324], ["O", 0.2189, 0.3911, 0.0698], ["Sc", 0.4986, 0.7933, 0.5934], ["O", 0.5788, 0.0262, 0.9471], ["Y", 0.7602, 0.2808, 0.7424], ["O", 0.9466, 0.0594, 0.2303], ["Sc", 0.6403, 0.9046, 0.3288], ["O", 0.7905, 0.1393, 0.051], ["Sc", 0.2382, 0.2134, 0.4119], ["O", 0.4313, 0.7182, 0.7518], ["Sc", 0.1532, 0.7247, 0.169], ["Sc", 0.0393, 0.9182, 0.4422], ["O", 0.5272, 0.2435, 0.2212], ["O", 0.8844, 0.1941, 0.5861], ["O", 0.2832, 0.6584, 0.0349], ["O", 0.0532, 0.8389, 0.283], ["O", 0.3119, 0.937, 0.9294], ["Y", 0.7804, 0.998, 0.9054], ["O", 0.4646, 0.6192, 0.5397], ["Sc", 0.4296, 0.9873, 0.0544], ["Sc", 0.8984, 0.5269, 0.7533], ["Y", 0.5331, 0.076, 0.7518], ["O", 0.2079, 0.5765, 0.5868], ["O", 0.7239, 0.3623, 0.1213], ["Sc", 0.5791, 0.481, 0.5857], ["O", 0.5593, 0.5055, 0.771], ["O", 0.2096, 0.2152, 0.2312], ["O", 0.1099, 0.2643, 0.8713], ["O", 0.7573, 0.4378, 0.6141], ["Sc", 0.3809, 0.8448, 0.2918], ["Sc", 0.671, 0.7316, 0.1145], ["Sc", 0.1374, 0.0505, 0.2092], ["O", 0.1624, 0.8632, 0.5574], ["O", 0.8843, 0.9125, 0.5361], ["Sc", 0.8579, 0.3483, 0.4908], ["O", 0.3045, 0.4908, 0.8438], ["O", 0.1616, 0.2372, 0.5779], ["Sc", 0.9092, 0.7219, 0.9521], ["O", 0.4271, 0.9469, 0.6553], ["O", 0.547, 0.4157, 0.4193], ["O", 0.5952, 0.2508, 0.8366], ["O", 0.5278, 0.8825, 0.1843], ["O", 0.6884, 0.056, 0.3971], ["Sc", 0.2441, 0.1403, 0.8972], ["Sc", 0.1209, 0.7213, 0.6528], ["Y", 0.2659, 0.0363, 0.6088], ["O", 0.7683, 0.811, 0.2603], ["O", 0.7903, 0.6719, 0.82], ["O", 0.2339, 0.3983, 0.3958], ["O", 0.1788, 0.7621, 0.8165], ["Sc", 0.1706, 0.5207, 0.9645], ["Sc", 0.7733, 0.0556, 0.5605], ["Sc", 0.0381, 0.2087, 0.7112], ["Y", 0.1029, 0.4037, 0.2334], ["O", 0.895, 0.1536, 0.8289], ["O", 0.3639, 0.1819, 0.7727], ["O", 0.6365, 0.1798, 0.6062], ["O", 0.2945, 0.6936, 0.2921], ["O", 0.4089, 0.4564, 0.2189], ["O", 0.4759, 0.3889, 0.0049], ["O", 0.4996, 0.8527, 0.4235], ["O", 0.3821, 0.1567, 0.0286], ["O", 0.6577, 0.743, 0.6462], ["Sc", 0.4422, 0.3561, 0.8163], ["Sc", 0.8539, 0.4581, 0.038], ["Sc", 0.3573, 0.3003, 0.1377], ["Y", 0.6037, 0.2256, 0.0287], ["O", 0.7183, 0.9747, 0.7181], ["O", 0.9911, 0.3911, 0.6683], ["O", 0.9344, 0.8718, 0.8279], ["O", 0.2861, 0.9468, 0.1838], ["O", 0.7557, 0.2986, 0.3534], ["O", 0.0995, 0.0665, 0.0164], ["Sc", 0.8278, 0.8037, 0.6802], ["Sc", 0.4458, 0.5576, 0.0703], ["O", 0.9589, 0.3175, 0.1236], ["Sc", 0.1003, 0.9141, 0.8916], ["Y", 0.5589, 0.2076, 0.4252], ["Sc", 0.3419, 0.7642, 0.8971], ["Y", 0.369, 0.5355, 0.3903], ["O", 0.807, 0.6231, 0.0677], ["O", 0.0416, 0.8175, 0.047], ["O", 0.5301, 0.7046, 0.976], ["O", 0.5849, 0.5919, 0.187]]}, "structure_after_r2scan": {"lattice_angstrom": [[11.09, 0.391, 0.101], [0.391, 10.774, 0.025], [0.101, 0.025, 11.323]], "sites_fractional": [["Sc", 0.907, 0.9119, 0.1518], ["Sc", 0.6403, 0.6437, 0.8136], ["Sc", 0.8299, 0.2025, 0.2136], ["Sc", 0.341, 0.5948, 0.6904], ["Sc", 0.0787, 0.4548, 0.5387], ["O", 0.3838, 0.1595, 0.4914], ["O", 0.4311, 0.4313, 0.6614], ["Sc", 0.5883, 0.4003, 0.2597], ["O", 0.1244, 0.5856, 0.1474], ["O", 0.1454, 0.0624, 0.7585], ["O", 0.9651, 0.4254, 0.4046], ["O", 0.199, 0.0416, 0.3817], ["O", 0.8377, 0.3818, 0.9037], ["Sc", 0.9466, 0.2181, 0.9591], ["O", 0.9749, 0.6078, 0.6347], ["O", 0.0622, 0.5742, 0.8826], ["O", 0.81, 0.8394, 0.0036], ["O", 0.2188, 0.3664, 0.0236], ["Sc", 0.5235, 0.7985, 0.5947], ["O", 0.5696, 0.9995, 0.9526], ["Y", 0.7342, 0.2928, 0.7504], ["O", 0.963, 0.0693, 0.2619], ["Sc", 0.625, 0.9222, 0.3242], ["O", 0.8157, 0.0882, 0.0644], ["Sc", 0.2406, 0.2351, 0.4153], ["O", 0.4798, 0.712, 0.7517], ["Sc", 0.1745, 0.7604, 0.1732], ["Sc", 0.0221, 0.9386, 0.4208], ["O", 0.497, 0.2451, 0.245], ["O", 0.9043, 0.1376, 0.5504], ["O", 0.3149, 0.6893, 0.0496], ["O", 0.0311, 0.8379, 0.2739], ["O", 0.3149, 0.9326, 0.914], ["Y", 0.7649, 0.9837, 0.8849], ["O", 0.4387, 0.6483, 0.5436], ["Sc", 0.4038, 0.9763, 0.0581], ["Sc", 0.9466, 0.4846, 0.7908], ["Y", 0.4983, 0.0738, 0.7775], ["O", 0.2026, 0.5868, 0.5806], ["O", 0.7003, 0.31, 0.1263], ["Sc", 0.576, 0.506, 0.5832], ["O", 0.6183, 0.4702, 0.7845], ["O", 0.195, 0.2492, 0.2366], ["O", 0.0628, 0.2955, 0.842], ["O", 0.697, 0.3592, 0.5704], ["Sc", 0.3482, 0.9083, 0.3251], ["Sc", 0.7086, 0.721, 0.1014], ["Sc", 0.1366, 0.0829, 0.1943], ["O", 0.1398, 0.8798, 0.5482], ["O", 0.8853, 0.8676, 0.5249], ["Sc", 0.8515, 0.3143, 0.4849], ["O", 0.3565, 0.5429, 0.8726], ["O", 0.1392, 0.2488, 0.5631], ["Sc", 0.9457, 0.7189, 0.9384], ["O", 0.4207, 0.9456, 0.6584], ["O", 0.5213, 0.4375, 0.4239], ["O", 0.5981, 0.2278, 0.8664], ["O", 0.4942, 0.952, 0.2102], ["O", 0.6836, 0.0526, 0.4219], ["Sc", 0.22, 0.2119, 0.9157], ["Sc", 0.1001, 0.7424, 0.6577], ["Y", 0.2568, 0.0312, 0.5955], ["O", 0.7581, 0.8365, 0.2293], ["O", 0.8229, 0.6431, 0.819], ["O", 0.2036, 0.4268, 0.3957], ["O", 0.2261, 0.7559, 0.7826], ["Sc", 0.2028, 0.5445, 0.9848], ["Sc", 0.7715, 0.0197, 0.5745], ["Sc", 0.0193, 0.1935, 0.6916], ["Y", 0.0706, 0.4257, 0.2375], ["O", 0.8747, 0.1368, 0.8134], ["O", 0.3587, 0.2235, 0.8035], ["O", 0.6351, 0.1391, 0.6473], ["O", 0.2886, 0.7424, 0.3144], ["O", 0.4021, 0.488, 0.2174], ["O", 0.478, 0.3813, 0.0219], ["O", 0.4996, 0.8579, 0.4264], ["O", 0.3693, 0.1556, 0.0495], ["O", 0.6759, 0.666, 0.6169], ["Sc", 0.4591, 0.3758, 0.8346], ["Sc", 0.7953, 0.4471, 0.0639], ["Sc", 0.3499, 0.3175, 0.1491], ["Y", 0.5791, 0.1861, 0.0532], ["O", 0.7138, 0.8974, 0.7134], ["O", 0.9294, 0.3666, 0.6508], ["O", 0.9842, 0.8348, 0.791], ["O", 0.2576, 0.9388, 0.1661], ["O", 0.7389, 0.2912, 0.3485], ["O", 0.0964, 0.1044, 0.0113], ["Sc", 0.8322, 0.7438, 0.653], ["Sc", 0.4698, 0.5629, 0.0683], ["O", 0.9357, 0.3248, 0.1298], ["Sc", 0.1309, 0.922, 0.8776], ["Y", 0.5649, 0.224, 0.4728], ["Sc", 0.3732, 0.7546, 0.8897], ["Y", 0.3421, 0.5645, 0.3988], ["O", 0.8582, 0.6129, 0.0708], ["O", 0.0534, 0.8377, 0.0312], ["O", 0.5647, 0.6997, 0.976], ["O", 0.6385, 0.5524, 0.1551]]}, "run_times": ["r²SCAN and HSE06 on the channel's crystal in our DFT code (8 atoms): 227 s on 16 vCPUs (AMD EPYC).", "melt and quench of the insulator on the channel with PET-MAD, 10 runs (229 atoms): 816 to 1,332 s each on 16 vCPUs (AMD EPYC, Intel Xeon).", "r²SCAN relaxation of the stack in our DFT code, 10 runs (229 atoms): 188 to 735 s each on 16 vCPUs (AMD EPYC, Intel Xeon).", "melt, quench and vibrations of the glass with PET-MAD, on its energy's gradient, 6 runs (100 atoms): 3,482 to 4,461 s each on 4 vCPUs (AMD EPYC).", "r²SCAN relaxation of the glass in our DFT code, 6 runs (100 atoms): 92 to 617 s each on 16 vCPUs (AMD EPYC, Intel Xeon).", "levels of the glass in our DFT code, once with HSE06 and twice with dielectric-dependent PBE0, 6 runs (100 atoms): 216 to 330 s each on 16 vCPUs (AMD EPYC, Intel Xeon)."]}